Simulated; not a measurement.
{"title": "Electromigration barriers: the Mo adatom on Mo(321)", "crystal": {"formula": "Mo", "structure": "bcc", "space group": "Im-3m (229)", "r²SCAN conventional cell's edges in Å, and its angles": [3.151, 3.151, 3.151, 90.0, 90.0, 90.0]}, "face": "An ideal cut, bare and relaxed, with no search for a reconstruction.", "method": "Plane-wave PAW DFT, in a periodic slab of 72 atoms, 9.1 Å thick, with its lowest layers held, about 15 Å of vacuum and a dipole correction, at the perfect crystal's lattice at 0 K, with no spin–orbit coupling or zero-point energy. The learned potential PET-MAD proposed the starting structures, and gives none of the values. Structures and vibrations are r²SCAN's, without spin, with 0.25 eV of Gaussian smearing and k-points about 0.24 Å⁻¹ apart. Energies are single points on an interpolated mesh that is twice as fine, extrapolated from 0.15 eV of smearing to none, each with a search for lower electronic and magnetic states at 0.30 Å⁻¹. PBEsol and RPBE take those structures, scaled to their own volumes of the crystal. The smooth cutoff's middle is 450 eV in r²SCAN and 360 eV in the others.", "lab_check": "This method missed its lab check. The main method differed from 11 measured barriers of a metal's own adatom, on faces of Al, Cu, Ir, Rh and W, by 22% on average (9 too high), and gave no value for 1 more. Our limit for passing is 20%. Vacancies, formation energies and compounds' faces are unchecked.", "our_tests": "In r²SCAN, on pure metals, larger slabs moved 47 defects' easiest barriers on average by 5% of their mean size (0.29 eV at most, and 8 by over 10%), their formation energies by 10% (0.22 eV, and 22), and 39 activation energies by 4% (0.28 eV, and 7). Denser k-points moved barriers and activation energies by under 1% on average, and δD's prefactor by up to twofold. Compounds' faces weren't tested so. A search can miss a lower form or route. ", "about": "As this defect travels it carries 1 Mo atom with it. A migration barrier is the highest saddle of the lowest route found on which the defect advances without end, over the lowest form that has the same atoms, which needn't lie on that route. How much it carries depends on its number too, so the activation energy adds its formation energy, with atoms taken from or given to the bulk. δD is its number per area in equilibrium, with its vibrations' entropy, times its diffusion coefficient and an atom's volume, on a terrace with no steps or thermal expansion. Neither δD nor the activation energy is given where it forms for under 0.15 eV in this slab, since a face with so cheap a defect wouldn't stay as it was cut. Rates are from classical harmonic transition-state theory, with the forms in equilibrium with each other, and are poor for barriers under about 0.15 eV. All methods use r²SCAN's vibrations of all the free atoms, in which any mode under 0.8 THz counts as that, but for a saddle's unstable one. Diffusion is that of a walk on the listed hops. A hop with no prefactor of its own takes that of r²SCAN's limiting one, and a form with no vibrations of its own takes the entropy of r²SCAN's lowest. The walk's count of parallel paths can be threefold off. The temperatures stand for a working chip, an accelerated test and the hottest step in making its wiring, at zero pressure. The current's force isn't calculated here. Lengths are in Å, volumes in Å³, charges in e and moments in μB. Bader charges are rough, and are left out where the program found their basins unstable.", "search": {"about": "The potential tried the extra atom's hops, alone and in exchange with a neighbour. The defect could have at most two further misplaced atoms or empty sites, within about 5 Å, and no deeper than 1.6 Å. That width left out its displaced neighbours. A second search, from another seed, went on from the first. It sought no saddle over 7 eV. r²SCAN screened the likely hops by single points, and refined the lowest routes by climbing-image elastic bands.", "on the potential": {"forms": 2, "elastic bands": 33}, "in r²SCAN": {"single points": 6, "relaxations": 2, "elastic bands": 3}}, "formation energy of its lowest form, eV": {"r²SCAN": 0.63, "PBEsol": 0.63, "RPBE": 0.55, "spread": "0.08 eV, or 13% of their mean size"}, "supercell": [[9.0955, -6.8065, 0.0], [7.2764, 6.8065, 0.0], [0.0, 0.0, 24.0]], "top layers of the clean face, in r²SCAN": {"Mo": {"mean Bader charge": -0.06}}, "forms, with energies over each method's lowest": [{"form": 1, "energy, eV": {"r²SCAN": 0.0, "PBEsol": 0.0, "RPBE": 0.0}, "in r²SCAN": {"parts": [{"part": "Mo adatom", "height over the top": 0.72, "straight beneath": "no atom", "neighbours": {"Mo": "1 at 2.40, 1 at 2.57, 1 at 2.67, 1 at 2.93, 1 at 2.97, 1 at 3.03"}, "Bader charge": -0.16}], "structure": {"elements, in order": "Mo73", "positions": [[0.9096, 0.4862, 6.5], [9.0955, -3.8894, 7.3421], [10.9146, -1.4586, 8.1842], [1.8191, 0.9724, 9.0262], [10.0051, -3.4033, 9.8683], [3.6383, 0.4862, 6.5], [11.8242, -3.8894, 7.3421], [13.6433, -1.4586, 8.1842], [4.5478, 0.9724, 9.0262], [3.6383, 3.4032, 9.8683], [6.3669, 0.4862, 6.5], [5.4573, 2.9171, 7.3421], [7.2764, 5.3479, 8.1842], [7.2764, 0.9724, 9.0262], [6.3669, 3.4032, 9.8683], [9.0956, 0.4862, 6.5], [8.186, 2.9171, 7.3421], [2.7287, -1.4586, 8.1842], [10.0051, 0.9724, 9.0262], [9.0956, 3.4032, 9.8683], [11.8242, 0.4862, 6.5], [10.9146, 2.9171, 7.3421], [5.4573, -1.4586, 8.1842], [12.7337, 0.9724, 9.0262], [4.5478, -3.4033, 9.8683], [14.5529, 0.4862, 6.5], [6.3669, -3.8894, 7.3421], [8.186, -1.4586, 8.1842], [8.186, -5.8341, 9.0262], [7.2765, -3.4033, 9.8683], [9.0886, -0.9712, 10.6989], [9.1109, -5.3507, 11.5212], [10.9473, -2.9073, 12.408], [10.0509, -0.4809, 13.2618], [9.9745, -4.8556, 14.0552], [9.0552, -2.4497, 14.893], [16.3519, -0.0044, 15.5791], [11.8163, -0.9688, 10.6914], [2.764, 1.4653, 11.5638], [4.5785, 3.9037, 12.4237], [12.7709, -0.4802, 13.2491], [3.6753, 1.949, 14.1422], [11.79, -2.483, 14.8901], [2.691, 0.0488, 15.6036], [14.5449, -0.9824, 10.6944], [5.4937, 1.4685, 11.5681], [7.3143, 3.9013, 12.4235], [15.488, -0.4838, 13.2389], [6.3758, 1.951, 14.1119], [5.4477, 4.3768, 14.8369], [5.4217, -0.0437, 15.5739], [8.1821, 5.8299, 10.6941], [8.2184, 1.4672, 11.5726], [10.0383, 3.9017, 12.4244], [1.8512, -0.4693, 13.2496], [9.0987, 1.9492, 14.1167], [8.1566, 4.3852, 14.8497], [8.1597, -0.0459, 15.5741], [3.6328, -0.9685, 10.6963], [10.9431, 1.4716, 11.5747], [5.4947, -2.9031, 12.4143], [4.585, -0.4838, 13.2602], [11.801, 1.9651, 14.1279], [3.601, -2.4406, 14.8285], [10.8778, -0.0514, 15.5679], [6.3579, -0.969, 10.6948], [13.6658, 1.4601, 11.577], [8.2116, -2.911, 12.4079], [7.3175, -0.4869, 13.2645], [7.2564, -4.8614, 14.0995], [6.3347, -2.4398, 14.8332], [13.6122, -0.0514, 15.5476], [1.6657, 2.4186, 16.2714]]}}}, {"form": 2, "energy, eV": {"r²SCAN": 1.02, "PBEsol": 1.08, "RPBE": 0.92}, "in r²SCAN": {"parts": [{"part": "Mo adatom", "height over the top": 1.34, "straight beneath": "no atom", "neighbours": {"Mo": "2 at 2.37, 1 at 2.69, 1 at 2.96"}}]}}], "hops, with energies likewise": [{"hop": 1, "from form": 1, "to form": 1, "moves": ["Mo goes 2.73 Å"], "saddle, eV": {"r²SCAN": 0.67, "PBEsol": 0.67, "RPBE": 0.64}, "r²SCAN Vineyard prefactor from form 1, THz": 8.2}, {"hop": 2, "from form": 1, "to form": 2, "moves": ["Mo goes 2.69 Å"], "saddle, eV": {"r²SCAN": 1.29, "PBEsol": 1.36, "RPBE": 1.19}}, {"hop": 3, "from form": 2, "to form": 1, "moves": ["Mo goes 2.72 Å, from Mo's site to off the sites", "Mo goes 2.43 Å, from off the sites to Mo's site"], "saddle, eV": {"r²SCAN": 1.63, "PBEsol": 1.65, "RPBE": 1.53}, "r²SCAN Vineyard prefactor from form 1, THz": 5.0}], "directions": {"along [-111]": {"the hops in one period of r²SCAN's route, each in some orientation and sense": [1], "limiting hop": {"r²SCAN": 1, "PBEsol": 1, "RPBE": 1}, "migration barrier, eV": {"r²SCAN": 0.67, "PBEsol": 0.67, "RPBE": 0.64, "spread": "0.03 eV, or 5% of their mean size"}, "activation energy, with its formation, eV": {"r²SCAN": 1.3, "PBEsol": 1.3, "RPBE": 1.2, "spread": "0.11 eV, or 8% of their mean size"}, "rates": {"r²SCAN unstable mode, i THz": 2.7, "r²SCAN Vineyard prefactor from form 1, in the fixed cell, THz": 8.2, "log10 of the passages over one such saddle each way, per second, over the number of defects in the lowest form": {"100 °C": {"r²SCAN": 3.8, "PBEsol": 3.8, "RPBE": 4.2, "spread": 0.4}, "300 °C": {"r²SCAN": 7.0, "PBEsol": 7.0, "RPBE": 7.3, "spread": 0.3}, "400 °C": {"r²SCAN": 7.9, "PBEsol": 7.9, "RPBE": 8.1, "spread": 0.2}}}, "log10 of the defect's own diffusion coefficient at 300 °C, in cm²/s": {"r²SCAN": -8.1, "PBEsol": -8.1, "RPBE": -7.9}, "log10 of δD, in cm³/s": {"100 °C": {"r²SCAN": -27.1, "PBEsol": -27.2, "RPBE": -25.8, "spread": 1.4}, "300 °C": {"r²SCAN": -21.0, "PBEsol": -21.1, "RPBE": -20.1, "spread": 1.0}, "400 °C": {"r²SCAN": -19.3, "PBEsol": -19.4, "RPBE": -18.6, "spread": 0.8}}, "limiting saddle, in r²SCAN": {"moving atoms": [{"element": "Mo", "off the straight line": 0.04, "neighbours": {"Mo": "1 at 2.37, 1 at 2.51, 1 at 2.60"}, "Bader charge": -0.1}], "structure": {"elements, in order": "Mo73", "positions": [[0.9096, 0.4862, 6.5], [9.0955, -3.8894, 7.3421], [10.9146, -1.4586, 8.1842], [1.8191, 0.9724, 9.0262], [10.0051, -3.4033, 9.8683], [3.6383, 0.4862, 6.5], [11.8242, -3.8894, 7.3421], [13.6433, -1.4586, 8.1842], [4.5478, 0.9724, 9.0262], [3.6383, 3.4032, 9.8683], [6.3669, 0.4862, 6.5], [5.4573, 2.9171, 7.3421], [7.2764, 5.3479, 8.1842], [7.2764, 0.9724, 9.0262], [6.3669, 3.4032, 9.8683], [9.0956, 0.4862, 6.5], [8.186, 2.9171, 7.3421], [2.7287, -1.4586, 8.1842], [10.0051, 0.9724, 9.0262], [9.0956, 3.4032, 9.8683], [11.8242, 0.4862, 6.5], [10.9146, 2.9171, 7.3421], [5.4573, -1.4586, 8.1842], [12.7337, 0.9724, 9.0262], [4.5478, -3.4033, 9.8683], [14.5529, 0.4862, 6.5], [6.3669, -3.8894, 7.3421], [8.186, -1.4586, 8.1842], [8.186, -5.8341, 9.0262], [7.2765, -3.4033, 9.8683], [9.0858, -0.9689, 10.6976], [9.1221, -5.343, 11.5789], [10.9415, -2.9139, 12.3956], [10.0362, -0.4728, 13.2729], [10.0199, -4.86, 14.1608], [9.064, -2.4342, 14.8564], [16.3659, -0.0539, 15.5967], [11.814, -0.9654, 10.6955], [2.741, 1.4517, 11.5163], [4.5811, 3.9281, 12.4064], [12.7758, -0.4574, 13.2392], [3.6748, 1.9245, 13.9477], [11.7925, -2.3989, 14.8645], [2.6965, -0.0601, 15.6116], [14.5531, -0.9673, 10.6934], [5.5061, 1.4599, 11.5503], [7.2976, 3.9029, 12.4309], [15.4998, -0.4744, 13.2647], [6.3658, 1.9532, 14.1534], [5.4003, 4.3563, 14.8988], [5.4084, -0.0297, 15.5808], [8.1743, 5.8242, 10.6993], [8.2115, 1.4673, 11.5789], [10.0298, 3.8949, 12.4245], [1.8415, -0.4802, 13.2315], [9.0743, 1.9515, 14.1143], [8.1257, 4.3723, 14.8512], [8.121, -0.0399, 15.5772], [3.6336, -0.9796, 10.6893], [10.9404, 1.4702, 11.5668], [5.499, -2.9129, 12.42], [4.5768, -0.5119, 13.2504], [11.8163, 1.9617, 14.1196], [3.5983, -2.4782, 14.8346], [10.855, 0.0022, 15.585], [6.3621, -0.9724, 10.697], [13.6769, 1.4694, 11.5799], [8.2288, -2.9122, 12.4319], [7.3063, -0.4844, 13.266], [7.2895, -4.8514, 14.1287], [6.3293, -2.4422, 14.8361], [13.6038, -0.0494, 15.5508], [3.2947, 2.3938, 16.2351]]}}}, "across [-111]": {"the hops in one period of r²SCAN's route, each in some orientation and sense": [3, 2], "limiting hop": {"r²SCAN": 3, "PBEsol": 3, "RPBE": 3}, "migration barrier, eV": {"r²SCAN": 1.63, "PBEsol": 1.65, "RPBE": 1.53, "spread": "0.12 eV, or 7% of their mean size"}, "activation energy, with its formation, eV": {"r²SCAN": 2.26, "PBEsol": 2.28, "RPBE": 2.08, "spread": "0.19 eV, or 9% of their mean size"}, "rates": {"r²SCAN unstable mode, i THz": 1.5, "r²SCAN Vineyard prefactor from form 1, in the fixed cell, THz": 5.0, "log10 of the passages over one such saddle each way, per second, over the number of defects in the lowest form": {"100 °C": {"r²SCAN": -9.3, "PBEsol": -9.5, "RPBE": -7.9, "spread": 1.6}, "300 °C": {"r²SCAN": -1.6, "PBEsol": -1.8, "RPBE": -0.7, "spread": 1.1}, "400 °C": {"r²SCAN": 0.5, "PBEsol": 0.4, "RPBE": 1.3, "spread": 0.9}}}, "log10 of the defect's own diffusion coefficient at 300 °C, in cm²/s": {"r²SCAN": -16.0, "PBEsol": -16.1, "RPBE": -15.1}, "log10 of δD, in cm³/s": {"100 °C": {"r²SCAN": -39.5, "PBEsol": -39.8, "RPBE": -37.1, "spread": 2.7}, "300 °C": {"r²SCAN": -28.9, "PBEsol": -29.0, "RPBE": -27.3, "spread": 1.7}, "400 °C": {"r²SCAN": -25.9, "PBEsol": -26.1, "RPBE": -24.6, "spread": 1.5}}, "limiting saddle, in r²SCAN": {"moving atoms": [{"element": "Mo", "off the straight line": 0.41, "neighbours": {"Mo": "1 at 2.29, 1 at 2.42, 1 at 2.75, 1 at 2.79, 1 at 2.89, 1 at 2.99"}, "Bader charge": -0.1}, {"element": "Mo", "off the straight line": 0.08, "neighbours": {"Mo": "1 at 2.29, 1 at 2.50, 1 at 2.60, 1 at 2.67"}, "Bader charge": -0.19}], "structure": {"elements, in order": "Mo73", "positions": [[0.9096, 0.4862, 6.5], [9.0955, -3.8894, 7.3421], [10.9146, -1.4586, 8.1842], [1.8191, 0.9724, 9.0262], [10.0051, -3.4033, 9.8683], [3.6383, 0.4862, 6.5], [11.8242, -3.8894, 7.3421], [13.6433, -1.4586, 8.1842], [4.5478, 0.9724, 9.0262], [3.6383, 3.4032, 9.8683], [6.3669, 0.4862, 6.5], [5.4573, 2.9171, 7.3421], [7.2764, 5.3479, 8.1842], [7.2764, 0.9724, 9.0262], [6.3669, 3.4032, 9.8683], [9.0956, 0.4862, 6.5], [8.186, 2.9171, 7.3421], [2.7287, -1.4586, 8.1842], [10.0051, 0.9724, 9.0262], [9.0956, 3.4032, 9.8683], [11.8242, 0.4862, 6.5], [10.9146, 2.9171, 7.3421], [5.4573, -1.4586, 8.1842], [12.7337, 0.9724, 9.0262], [4.5478, -3.4033, 9.8683], [14.5529, 0.4862, 6.5], [6.3669, -3.8894, 7.3421], [8.186, -1.4586, 8.1842], [8.186, -5.8341, 9.0262], [7.2765, -3.4033, 9.8683], [9.086, -0.9729, 10.6909], [9.1316, -5.3462, 11.5826], [10.9416, -2.8999, 12.4099], [10.0429, -0.4918, 13.2431], [9.9856, -4.8537, 14.1278], [9.0425, -2.4502, 14.8621], [11.819, -0.9671, 10.6885], [2.7475, 1.4584, 11.5446], [4.5859, 3.9325, 12.3836], [12.7703, -0.4752, 13.2437], [3.748, 2.0419, 13.9753], [11.7729, -2.4408, 14.8262], [2.7506, 0.8446, 15.8239], [14.5539, -0.9621, 10.6921], [5.503, 1.4553, 11.5525], [7.306, 3.9005, 12.3929], [15.4896, -0.487, 13.2589], [6.3988, 1.9198, 14.1099], [5.3851, 4.3888, 14.8293], [5.3888, -0.0318, 15.5568], [8.1888, 5.8378, 10.7233], [8.2179, 1.4563, 11.5641], [10.0279, 3.896, 12.4155], [1.8672, -0.4482, 13.3968], [9.1169, 1.9115, 14.0937], [8.0733, 4.265, 14.7915], [8.1828, -0.06, 15.5567], [3.6217, -0.9727, 10.7136], [10.9474, 1.4701, 11.565], [5.498, -2.9105, 12.4089], [4.5522, -0.4797, 13.2848], [11.8263, 1.9422, 14.1098], [3.6469, -2.4802, 14.8141], [10.8993, -0.0677, 15.5537], [6.3521, -0.9733, 10.7036], [13.6745, 1.4698, 11.5711], [8.2188, -2.9096, 12.4216], [7.3124, -0.4955, 13.2568], [7.2613, -4.8509, 14.1218], [6.3356, -2.4523, 14.8314], [13.6013, -0.024, 15.5854], [16.2658, -0.0098, 15.6111], [18.4621, -1.2413, 16.4865]]}}}}, "for reference, copper's adatom on (111), calculated alike": {"migration barrier, eV": {"r²SCAN": 0.05, "PBEsol": 0.05, "RPBE": 0.05}, "activation energy, with its formation, eV": {"r²SCAN": 0.94, "PBEsol": 0.99, "RPBE": 0.75}}, "run_times": ["r²SCAN relaxation of the crystal, and its stresses in each functional, in the DFT code (1 atoms): 15 s on 16 vCPUs (AMD EPYC).", "r²SCAN relaxation of the clean face in the DFT code, 2 runs (12 to 16 atoms): 50 to 53 s each on 16 vCPUs (Intel Xeon).", "r²SCAN relaxation, 4 runs (72 to 144 atoms): 77 to 168 s each on 16 vCPUs (AMD EPYC, Intel Xeon).", "r²SCAN single point, with a search for lower electronic states, in the DFT code (72 atoms): 1,166 s on 16 vCPUs (AMD EPYC).", "PBEsol single point, with a search for lower electronic states, in the DFT code (72 atoms): 151 s on 16 vCPUs (AMD EPYC).", "RPBE single point, with a search for lower electronic states, in the DFT code (72 atoms): 233 s on 16 vCPUs (Intel Xeon).", "r²SCAN vibrations in the DFT code (72 atoms): 1,605 s on 16 vCPUs (AMD EPYC).", "search for forms and paths on a learned potential, 3 runs (73 to 145 atoms): 351 to 1,148 s each on 16 vCPUs (Intel Xeon).", "r²SCAN single points on proposed structures in the DFT code (73 atoms): 17 s on one H100.", "r²SCAN climbing-image elastic band in the DFT code, 3 runs (73 atoms): 37 to 47 s each on one H100.", "r²SCAN single point, with a search for lower electronic states, in the DFT code, 6 runs (73 to 144 atoms): 61 to 321 s each on one H100.", "PBEsol single point, with a search for lower electronic states, in the DFT code, 11 runs (73 to 145 atoms): 15 to 36 s each on one H100.", "RPBE single point, with a search for lower electronic states, in the DFT code, 11 runs (73 to 145 atoms): 15 to 39 s each on one H100.", "r²SCAN vibrations, for some of the atoms, in the DFT code, 9 runs (73 atoms): 109 to 124 s each on one H100.", "r²SCAN single point, with a search for lower electronic states, in the DFT code, in which at least one calculation stopped for want of memory (144 atoms): 16,716 s on 16 vCPUs (Intel Xeon)."]}